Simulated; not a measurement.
{"formula": "SrCu2Al2", "space_group": "P4/nmm", "property": "plasma frequency and Fermi velocity", "method": {"name": "r²SCAN", "program": "The DFT code and BoltzTraP2 26.3.1", "known_error": "In our tests on 28 metals, its plasma frequencies missed the measured ones by 13% in the median and were mostly too high, most of all in the magnets Fe and FeSn, at 1.7 and 2.6 times the measured."}, "notes": ["BoltzTraP2 interpolated the bands from 276 irreducible k-points. The sums over the Fermi surface are at 300 K, without spin–orbit coupling. The plasma frequency is Drude's, unscreened. All electrons are taken to have one mean free path λ, which isn't calculated. Correlations that make electrons heavier are left out."], "caution": "The crystal's structure or ground state is in some doubt; see the notes after the results.", "structure": {"origin_choice": 2, "cell": {"a": 4.307, "c": 10.355}, "sites": [["Sr", "2c", 0.25, 0.25, 0.2464], ["Cu", "2a", 0.75, 0.25, 0], ["Cu", "2c", 0.25, 0.25, 0.6307], ["Al", "2b", 0.75, 0.25, 0.5], ["Al", "2c", 0.25, 0.25, 0.8845]], "relaxed_in": "r²SCAN", "starting_structure": "a calculated one from the Alexandria database"}, "values": {"plasma_frequency_eV": 5.3, "rms_fermi_velocity_1e5_m_per_s": 6.7, "resistivity_times_mean_free_path_1e-16_ohm_m2": 12.4, "lowest_plasma_frequency_eV": 4.42, "highest_plasma_frequency_eV": 5.68, "resistivity_times_mean_free_path_along_best_axis_1e-16_ohm_m2": 10.3, "resistivity_times_mean_free_path_along_worst_axis_1e-16_ohm_m2": 20.7}, "ground_state": {"method": "r²SCAN", "program": "dft", "energy_above_hull_meV_per_atom": 83, "magnetic_order": "none"}, "notes_on_the_results": {"notes": ["The plasma frequency is 5.68 eV in the ab plane and 4.42 along c, with a root mean square of 5.30. On their own k-mesh, these sums have 0.46 states per eV and atom at the Fermi level.", "The resistivity times λ is 10.3 × 10⁻¹⁶ Ω m² in the ab plane and 20.7 along c, with a harmonic mean of 12.4.", "The remaining notes are on the crystal's structure and ground state.", "Another structure of this formula, one from OQMD in space group I4/mmm, lies 14 meV per atom below the crystal."]}, "run_times": {"this_property": ["r²SCAN single point with band energies (10 atoms, 256 k-points, bands at 50 k-points): 20 s on 4 vCPUs (Intel Xeon).", "r²SCAN single point with band energies, 4 runs (10 atoms, 256 k-points): from 6 s (bands at 126 k-points) to 22 s (bands at 320 k-points) on 16 vCPUs (Intel Xeon), summing to 50 s.", "BoltzTraP2, band interpolation and Boltzmann transport, 3 runs (10 atoms, 8 bands): from 10 s (276 irreducible k-points) to 13 s (126 irreducible k-points) on 4 vCPUs, summing to 35 s.", "Together these used 17 vCPU-minutes."]}}